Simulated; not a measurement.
{"formula": "Ti2TaIn", "space_group": "P4/mmm", "property": "magnetic ground state among collinear orders", "method": {"name": "r²SCAN", "program": "dft", "known_error": "On metals with no moment on V to Ni or in an f shell in our tests, it told rightly whether a magnet has a net moment or is an antiferromagnet in 4 of 7, gave moments to 7 of 18 that have no magnetic order, and made weak magnets' moments several times too large. Its competing phases and elements may have used one too. Put on one zero, their energies agreed within 0.13 meV per atom in nine of ten, but about one magnetic run in fifty ended in another state."}, "notes": ["The moments are spins alone, and a site's is that within a sphere whose radius is about 0.4 of its atom's shortest bond.", "The values with spin–orbit coupling rest on a further run, with no atom moved and the spins started along c. All the others leave it out."], "caution": "Some of these results are doubtful; see the notes after them.", "structure": {"cell": {"a": 3.346, "c": 6.571}, "sites": [["Ti", "2g", 0, 0, 0.2301], ["Ta", "1c", 0.5, 0.5, 0], ["In", "1d", 0.5, 0.5, 0.5]], "relaxed_in": "r²SCAN", "starting_structure": "a calculated one from the Open Quantum Materials Database"}, "values": {"magnetic_order": "antiferromagnetic", "kind_of_order_is_decided_in_this_method": true, "net_moment_μB_per_formula_unit": 0.0, "site_moments_μB": {"Ti": [0.71, -0.71]}, "with_spin_orbit": {"sizes_of_spin_moments_μB": {"Ti": 0.67}}, "without_it_on_the_same_k_points": {"sizes_of_spin_moments_μB": {"Ti": 0.69}}, "list_of_orders": [{"order": "the ground state's order (spins opposed in all of the Ti–Ti pairs at 2.99 Å and none at 3.53 Å)", "energy_meV_per_magnetic_atom": -10.6}, {"order": "spins opposed in all of the Ti–Ti pairs at 2.99 Å and all at 3.53 Å (0.5 μB on Ti)", "energy_meV_per_magnetic_atom": -5.4}, {"order": "no moments", "energy_meV_per_magnetic_atom": 0}]}, "ground_state": {"method": "r²SCAN", "program": "dft", "energy_above_hull_meV_per_atom": 0}, "notes_on_the_results": {"notes": ["By their coarse meshes of k-points, the list's energies can be several meV off.", "Spins are opposed in all of the Ti–Ti pairs at 3.02 Å and in all at 3.35 Å. The spins form (111) layers 1.0 to 1.2 Å apart, two up and two down. Only some starts reach its moments, and DFT often gives such a metal moments that the real one lacks, so this one's may not be real.", "This is the lowest state found from 15 collinear starts. The list's distances and energies, per Ti, are from rougher runs with fewer k-points, on the structure relaxed from parallel spins. With the two compared states relaxed and with the full k-points, this state lies 13.5 meV per Ti below the state without moments."]}}